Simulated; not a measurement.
{"formula": "Pd2Se", "space_group": "C2/c", "property": "relaxed structure and formation energy", "method": {"name": "r²SCAN", "program": "dft", "known_error": "On compounds other than oxides and halides in our tests, it missed measured formation enthalpies by 0.06 eV per atom and volumes by 1.6% on average. Its competing phases and elements may have used one too. Put on one zero, their energies agreed within 0.13 meV per atom in nine of ten, but about one magnetic run in fifty ended in another state."}, "notes": ["A learned potential took the relaxation's first steps, and DFT finished it. No distortion of lower symmetry was looked for, except any that an order of spins or orbitals brings, so the crystal may be unstable against one.", "The hull is built from a list of measured and predicted phases of these elements, in the same method. Most of those were relaxed by a learned potential and then loosely by DFT, which in a few left the potential's cell as it was.", "In our tests the cohesive energies of 22 transition metals missed by 0.4 eV per atom on average, and a compound carries its elements' errors in proportion.", "The states at the Fermi level are averaged over about 0.1 eV.", "The formation energy is relative to fcc Pd (ferromagnetic in r²SCAN, unlike the real metal; the moments lower that metal by about 10 meV per Pd atom) and trigonal Se.", "Our list of phases has no other structure of this formula, so none was compared."], "structure": {"cell": {"a": 5.865, "b": 9.581, "c": 3.728, "beta": 108.93}, "sites": [["Pd", "8f", 0.1852, 0.11, 0.0913], ["Se", "4e", 0, 0.3345, 0.25]], "relaxed_in": "r²SCAN", "before_relaxation": {"source": "a calculated one from the Alexandria database", "space_group": "C2/c", "cell": {"a": 5.858, "b": 9.614, "c": 3.806, "beta": 109.37}, "sites": [["Pd", "8f", 0.1879, 0.1096, 0.0926], ["Se", "4e", 0, 0.3349, 0.25]]}}, "values": {"formation_energy_eV_per_atom": -0.176, "energy_above_hull_meV_per_atom": 103, "cohesive_energy_eV_per_atom": 3.75, "band_gap_eV": 0.0, "states_at_fermi_level_per_eV_per_atom": 0.53, "unenhanced_sommerfeld_coefficient_mJ_per_K2_per_mol_of_atoms": 1.25, "density_g_per_cm3": 9.78, "volume_Å3_per_atom": 16.51, "magnetic_order": "none", "dimensions_of_bonding": 3, "is_polar": false, "nearest_neighbours_Å": {"Pd–Se": 2.56}, "neighbours": {"Pd": "4 Se (3 at 2.56 to 2.61 and 1 at 3.16 Å) and 6 Pd at 2.76 to 2.94 Å [1 more Se at 3.66 Å]", "Se": "8 Pd (6 at 2.56 to 2.61 and 2 at 3.16 Å)"}, "lowest_mixture_of_other_formulas": [{"formula": "Pd7Se4", "space_group": "P2_12_12", "share_of_atoms": 0.815, "formation_energy_eV_per_atom": -0.302, "structure_is_from": "the Materials Project"}, {"formula": "Pd4Se", "space_group": "P-42_1c", "share_of_atoms": 0.185, "formation_energy_eV_per_atom": -0.174, "structure_is_from": "the Materials Project"}], "energy_above_that_mixture_meV_per_atom": 103}, "measured": ["Measured on Pd2Se (phase not stated): band gap 0 eV (a metal, no gap)."], "notes_on_the_results": {"notes": ["Through its 4 Se, Pd shares a face with 1 Pd, edges with 6 Pd, and corners with 13 Pd (Pd–Se–Pd 66 to 157°).", "No lower state came from starting with parallel spins."]}, "run_times": {"relaxation_and_ground_state": ["The learned potential PET-MAD, first guess at the structure, which DFT may not use (6 atoms): 13 s on 4 vCPUs (AMD EPYC).", "r²SCAN single point, 5 runs (6 atoms): from 8 s (96 k-points, spin-polarised) to 21 s (900 k-points) on 4 vCPUs (AMD EPYC), summing to 75 s.", "r²SCAN relaxation, 2 runs (6 atoms): 12 s (384 k-points, 6 steps) and 14 s (900 k-points, 4 steps) on 16 vCPUs (AMD EPYC).", "r²SCAN single point with band energies (6 atoms, 432 k-points, bands at 628 k-points): 12 s on 16 vCPUs (AMD EPYC).", "Together these used 16 vCPU-minutes."]}}